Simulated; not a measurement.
{"formula": "Al2BiSb", "space_group": "I-42d", "property": "piezoelectric response", "method": {"name": "r²SCAN+rVV10, from the Berry phases and stresses of strained cells, the Born charges and the vibrations at Γ, at 0 K, with the response to a field in r²SCAN", "program": "dft", "known_error": "In our tests of r²SCAN on three crystals like wurtzite, d₃₃ was 2 to 20% from the measured one, and a soft crystal's coefficients, or those whose electrons' and atoms' parts largely cancel, can be much further off."}, "notes": ["The coefficients are the independent ones of one domain, in Voigt's notation, with x along a and y in the plane of a and b. e is for a held strain, and d for a free crystal.", "The remaining notes are on the crystal's structure and ground state.", "The ground state's two gaps alone don't show whether spin–orbit coupling has inverted the bands.", "Without spin–orbit coupling, the gap in r²SCAN+rVV10 of a compound of Pb, Bi or Po can be far wider than the real one, as it is in PbTe and Bi₂Te₃.", "With spin–orbit coupling a gap in r²SCAN+rVV10 is usually too narrow, unless the bands are inverted, so it needn't be nearer the real one than the gap without."], "caution": "Some of these results are doubtful; see the notes after them.", "values": {"largest_longitudinal_e_C_per_m2": 0.17, "largest_longitudinal_d_pC_per_N": 2.3, "largest_shear_d_pC_per_N": 4.0, "size_of_hydrostatic_d_pC_per_N": 0.0, "largest_longitudinal_g_mV_m_per_N": 19.2, "largest_thickness_coupling_k2_percent": 0.2, "largest_shear_thickness_coupling_k2_percent": 0.5, "largest_clamped_film_e31f_C_per_m2": 0.15, "largest_harvesting_figure_GPa": 0.2, "e_C_per_m2": {"e14": 0.15, "e36": 0.15}, "d_pC_per_N": {"d14": 3.9, "d36": 4.0}, "elastic_constants_GPa": {"C11": 78.4, "C12": 38.6, "C13": 38.7, "C33": 78.4, "C44": 37.5, "C66": 37.4}}, "structure": {"cell": {"a": 6.247, "c": 12.489}, "sites": [["Al", "8d", 0.2591, 0.25, 0.125], ["Bi", "4a", 0, 0, 0], ["Sb", "4b", 0, 0, 0.5]], "relaxed_in": "r²SCAN+rVV10", "starting_structure": "a calculated one from the Alexandria database"}, "ground_state": {"method": "r²SCAN+rVV10", "program": "dft", "energy_above_hull_meV_per_atom": 14, "magnetic_order": "none"}, "notes_on_the_results": {"notes": ["The longitudinal e is largest in size along (x, y, z) = (0.58, 0.58, 0.58), at +0.17 C/m². Of that, +0.69 comes from the electrons with the atoms held, and −0.52 from the atoms' shifts, to which the vibration at 306 cm⁻¹ (83% Al and 14% Sb, by kinetic energy) gives −0.30.", "A plate's most nearly longitudinal thickness vibration has a coupling k² of up to 0.2%, with the plate's normal along (x, y, z) = (0.58, 0.58, 0.58). Along it, the static permittivity with the cell held is 13.4, and the stiffness against stretching is 102 GPa. A shear thickness vibration's k² is up to 0.5%, with the normal along (x, y, z) = (0.71, 0.00, 0.71). Its motion is along (x, y, z) = (0.00, 1.00, 0.00), with an e of 0.15 C/m² in size and a stiffness at zero field of 37.4 GPa. The static permittivity along that normal is 13.4.", "In a film that its substrate holds in the plane, the transverse coefficient e₃₁,f, which is the charge on its faces for a stretch in the plane, is up to 0.15 C/m² in size, with the film's normal along c. With that normal, e₃₁,f is −0.15 C/m² for a stretch along (x, y, z) = (0.71, −0.71, 0.00), against +0.15 for one across that. Of the −0.15, −0.59 comes from the electrons with the atoms held, and +0.44 from the atoms' shifts, to which the vibration at 309 cm⁻¹ (83% Al and 16% Sb, by kinetic energy) gives +0.34. The harvesting figure e₃₁,f²/ε is up to 0.2 GPa, with the normal along c, where the film's relative permittivity is 13.4.", "In size, the largest longitudinal d is 2.3 pC/N, along (x, y, z) = (0.58, 0.58, 0.58). The largest voltage coefficient g of a plate with electrodes on its faces, which is d over the free crystal's permittivity, both along its normal, is 19.2 mV m/N, along (x, y, z) = (0.58, 0.58, 0.58). The largest shear coefficient of any cut is 4.0 pC/N in size, with the field along c, and the shear in the plane normal to the field. The crystal isn't polar, so an equal pressure on all sides gives no polarisation.", "The electrons' and the atoms' parts largely cancel, so e and the figures that follow from it are rough.", "Spin–orbit coupling may invert the bands, and these values, which leave it out, could then be far off."]}, "run_times": {"this_property": ["r²SCAN+rVV10 finite-difference Γ-point phonons with their ground state (8 atoms, 5×5×5 k-mesh): 52 s on 16 vCPUs (AMD EPYC).", "r²SCAN DFPT permittivity and Born charges with their ground state (8 atoms, 5×5×5 k-mesh, 9×9×9 k-mesh for the density and further k-points of its own for the field's response): 66 s on 16 vCPUs (AMD EPYC).", "r²SCAN+rVV10 single point with Berry-phase polarisation, 3 runs (8 atoms, 6×6×6 k-mesh): 58 to 69 s each on 4 vCPUs (AMD EPYC), summing to 3.2 min.", "r²SCAN+rVV10 single point with Berry-phase polarisation, 2 runs (8 atoms, 6×6×6 k-mesh): 28 to 31 s each on 16 vCPUs (AMD EPYC).", "Together these used 60 vCPU-minutes."]}}